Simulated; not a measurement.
{"formula": "CaPdIn5", "space_group": "P4/mmm", "property": "electric field gradients and quadrupole couplings", "method": {"name": "r²SCAN", "program": "our DFT code", "known_error": "In our tests on 74 crystals, 83 quadrupole couplings of various elements lay typically 10% from the measured ones, and within 25% four times in five, though small ones can be far off."}, "notes": ["The gradients are for atoms at rest. Vzz is the tensor's principal value of largest size. A coupling is the size of eQVzz/h, for the isotope's tabulated quadrupole moment Q (Stone, IAEA, INDC(NDS)-0833, 2021). A site's number counts its element's sites in the structure's order.", "Spin–orbit coupling is left out, which can move the gradients at and beside In. In our tests it moved some heavy elements' by next to nothing, and Bi's in Bi₂Se₃ by over half.", "The gradient at Pd is what is left of large parts that cancel. In our repeats of gradients over 0.3 × 10²¹ V/m² that passed our other checks, our DFT code's and VASP's sizes differed by over a quarter at 3 of 36 sites of Pd and 12 of 55 of Pt."], "caution": "Some of these results are doubtful; see the notes after them.", "structure": {"cell": {"a": 4.707, "c": 7.51}, "sites": [["Ca", "1a", 0, 0, 0], ["Pd", "1b", 0, 0, 0.5], ["In", "1c", 0.5, 0.5, 0], ["In", "4i", 0, 0.5, 0.2983]], "relaxed_in": "r²SCAN", "starting_structure": "a calculated one from the Alexandria database"}, "values": {"sites": {"Ca": {"Vzz_1e21_V_per_m2": 0.28, "asymmetry": 0.0, "isotope": "43Ca", "quadrupole_coupling_size_MHz": 0.274, "highest_NQR_line_MHz": 0.059}, "Pd": {"Vzz_1e21_V_per_m2": -0.35, "asymmetry": 0.0, "isotope": "105Pd", "quadrupole_coupling_size_MHz": 5.53, "highest_NQR_line_MHz": 1.66}, "In1": {"Vzz_1e21_V_per_m2": 5.44, "asymmetry": 0.0, "Vzz_axis": "along c", "isotope": "115In", "quadrupole_coupling_size_MHz": 102, "highest_NQR_line_MHz": 16.9}, "In2": {"Vzz_1e21_V_per_m2": 14.9, "asymmetry": 0.34, "Vzz_axis": "at right angles to c", "isotope": "115In", "quadrupole_coupling_size_MHz": 279, "highest_NQR_line_MHz": 46.0}}}, "ground_state": {"method": "r²SCAN", "program": "our DFT code", "energy_above_hull_meV_per_atom": 13, "magnetic_order": "none"}, "notes_on_the_results": {"notes": ["By Löwdin's projections, In1's p orbital along the axis of Vzz holds 0.64 electrons, and the two across it 0.73 each on average; In2's p orbital along the axis of Vzz holds 0.52 electrons, and the two across it 0.72 each on average. These counts move charge from anions to cations, so they compare only between sites with like neighbours, and to about 0.03 electron. In our tests such counts followed large changes of a gradient, but not always those of about 10%.", "At Ca and Pd, a coarser mesh of k-points may change the gradient by up to a quarter, or by 0.04 × 10²¹ V/m² where it is small."]}, "run_times": {"this_property": ["Our DFT code, r²SCAN single point with electric field gradients (7 atoms, 2,366 k-points): 11 s on 16 vCPUs (AMD EPYC).", "Our DFT code, r²SCAN single point with electric field gradients (7 atoms, 1,210 k-points): 24 s on 4 vCPUs (AMD EPYC).", "Our DFT code, r²SCAN single point (7 atoms, 512 k-points): 18 s on 4 vCPUs (AMD EPYC).", "Together these used 5.7 vCPU-minutes."]}}